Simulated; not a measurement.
{"formula": "Ca3Rh4Al12", "space_group": "P6_3/mmc", "property": "surface energy and work function", "of": {"face": "(1 0 -1 0)", "terminations": ["4 Al, with Ca at 0.45 Å beneath it as cut", "2 Ca, with 4 Al at 0.24 Å beneath it as cut"]}, "method": {"name": "r²SCAN on a slab", "program": "dft", "known_error": "In our r²SCAN tests, work functions were 0.2 eV too low on average and up to 0.7 (37 faces of 16 crystals), and five elements' mean surface energies within 21% of measurement; compounds' are untested."}, "notes": ["The surface stress is rough: in our test on one face of a metal, it went from 0.8 to 1.9 N/m with the mesh and the thickness.", "The cut breaks 21.5 Al–Al (2.72 to 2.96 Å), 17.9 Ca–Al (2.96 to 3.21 Å), 9.5 Rh–Al (2.55 to 2.69 Å), 4.8 Ca–Rh (3.35 Å) and 2.4 Ca–Ca (3.69 Å) bonds per nm², for the two new faces together.", "The slab's two sides differ, so its energy and stress are their means, and any pair of numbers is in the order of the terminations.", "The slab is bare and stoichiometric. A learned potential (PET-OMat) chose its cut and starting positions, from which r²SCAN relaxed it, with its middle held. A reconstruction may have been missed, and no other thickness was tried."], "values": {"mean_surface_energy_J_per_m2": 1.38, "work_function_eV": [3.85, 2.91], "mean_tensile_surface_stress_averaged_over_directions_N_per_m": 1.3, "outer_atoms_move_out_from_slab_middle_A": [{"Al": -0.12}, {"Ca": 0.01}]}, "structure": {"cell": {"a": 8.819, "c": 9.505}, "sites": [["Ca", "6h", 0.1938, 0.3876, 0.25], ["Rh", "2a", 0, 0, 0], ["Rh", "6g", 0.5, 0, 0], ["Al", "2b", 0, 0, 0.25], ["Al", "4f", "1/3", "2/3", -0.0023], ["Al", "6h", 0.5612, 0.1224, 0.25], ["Al", "12k", 0.1619, 0.3238, 0.5793]], "relaxed_in": "r²SCAN", "starting_structure": "a measured one from the Crystallography Open Database", "slab": {"atoms": 76, "thickness_A": 15.3, "surface_cell": {"a": 8.82, "b": 9.51, "gamma": 90.0}}}, "ground_state": {"method": "r²SCAN", "program": "dft", "energy_above_hull_meV_per_atom": 0, "magnetic_order": "none"}, "notes_on_the_results": {"notes": ["Another cut of this face gives 1.34 J/m², as the mean of its two sides."]}, "run_times": {"this_property": ["The learned potential PET-OMat, first guess at the structure, which DFT may not use (38 atoms): 9 s on 4 vCPUs (AMD EPYC).", "The learned potential PET-OMat, screening and relaxations of candidate slabs, 4 runs: from 82 s (at most 112 atoms, 1 face) to 5.1 min (at most 200 atoms, 9 faces) on 16 vCPUs (AMD EPYC), summing to 9.8 min.", "r²SCAN relaxation in a fixed cell, 5 runs (76 atoms, cell with vacuum, 5 steps): from 72 s (20 k-points) to 2.0 min (15 k-points) on 16 vCPUs, summing to 8.5 min.", "r²SCAN single point, 8 runs: from 21 s (38 atoms, 7×7×7 k-mesh) to 2.6 min (76 atoms, 49 k-points, cell with vacuum) on 16 vCPUs (AMD EPYC), summing to 11 min.", "Together these used 7.8 vCPU-hours.", "These runs were for 5 cuts of its faces together."]}}